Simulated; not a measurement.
{"step": "IrF6* → IrF5* + F*", "covered_by": "Zn*, 16 in the cell, or 15.5 a nm²", "face": "Ir(111)", "about": "Part of a network of reactions for the thermal atomic layer deposition of Ir on itself. The slab was cut from the crystal at rev-vdW-DF2's lattice (a = 3.859 Å), and is 11.1 Å thick, with its lowest 67% of atoms held. In rev-vdW-DF2's tests of this slab with Cl, CO and an adatom, a finer k-mesh than the energies' moved an energy of adsorption by up to 0.02 eV (1.0%), a wider cell (where the site was the same) by 0.05 eV (2.3%), and more held layers by 0.06 eV (2.9%), where the percentages are of those energies' mean size.", "method": "Plane-wave PAW DFT in our DFT code. rev-vdW-DF2 made the structures and vibrations, from starts that learned potentials proposed, and r²SCAN+rVV10, optB88-vdW and RPBE are single points on those structures. optB88-vdW is close kin to rev-vdW-DF2, so their agreement shows little. RPBE has no dispersion, so it binds large fragments too weakly, to the slab and to each other. A star marks what is adsorbed. Energies are electronic, with no zero-point energy unless they say so. PET-MAD ran with D3 dispersion. The slab is Ir96, with its lowest 64 atoms held, in a cell of 1.03 nm² by 30 Å, with a dipole correction. Its k-mesh is 2×2 shifted for structures and 3×3 shifted for energies, which are extrapolated from a Gaussian smearing of 0.2 eV. Each energy had a search for lower electronic states. rev-vdW-DF2's also tested for a magnet, and the other methods have spin only where it found one. In a bond or a structure the slab's atoms are marked (s) and the layer's (l), and z is from the slab's highest atom under the layer alone. Atoms count as bonded within 1.22 times the sum of their covalent radii plus 0.1 Å, and hollows of different stacking aren't told apart. Wavenumbers are with the slab held still, so by the reduced mass the stretch of a bond to one of its atoms is too low, by up to about half where that atom is much the lighter. The layer is held still too, so the stretch of a heavy atom's bond to one of its light atoms can be several times too low. The layer serves as the surface. Its atoms stay near their places in the lowest arrangement found in which all touch the slab, and none of the slab's moves by over about 1.8 Å. Each energy is taken against that layer alone. Whatever the equation names is added to the whole layer. Whether such a layer would form, or last at a process's temperature, isn't tested here. Each reactant and product is at its lowest found, in a cell of its own with the whole layer.", "the_layer_alone_in_rev-vdW-DF2": {"copies_by_their_bonds": {"Zn to 3 Ir": 16}, "contacts_of_bonding_length_between_copies": {"Zn–Zn": 48}}, "search": "The learned potential PET-MAD began 18 scans and 40 guesses with the bonds half made, and refined the lowest. DFT tried 2 of its lowest paths, and a lower one may exist. Moves between sites are taken to be faster than the step.", "known_errors": ["Against 15 barriers of small molecules on Ru, Rh, Ir and NiAl, derived from measurements (three are those of functionals that match molecular beams, one of them RPBE), the mean absolute error was 0.41 eV (46% of the mean size) in rev-vdW-DF2, 0.50 (55%) in r²SCAN+rVV10, 0.35 (39%) in optB88-vdW and 0.16 (18%) in RPBE. On average rev-vdW-DF2 put the 7 from the gas 0.56 eV (77%) too low, the 5 splittings on the surface 0.29 eV (31%) too low and the 3 recombinations 0.28 eV (22%) too high. In rev-vdW-DF2, 29 differences between them of over 0.2 eV (0.87 on average) were 58% off, and 86% had the right sign. So rev-vdW-DF2 missed our pass mark (0.2 eV and 25%, with differences under 50% off and 85% right in sign). RPBE met it. Trends between faces are barely tested. No measured case had a halogen, a precursor or a large ligand, or was on Mo or a silicide.", "In all 26 whole reactions that were checked against tabulated enthalpies (of metal halides, carbonyls and RuO₄), all four methods put the way from the gaseous precursor to the film too far uphill, by a mean 1.6 to 1.9 eV a molecule (47% to 57% of the mean size). Their spread doesn't show this error, and how it's shared among the steps is unknown.", "That check is of clean faces. Among spectators only two values were checked, water's binding among O on Ru and CO's barrier to burning among O on Rh (with 0.44 of a layer, against the measured 0.5), and the mean absolute error was 0.18 eV (20% of the mean size) in rev-vdW-DF2, 0.33 (37%) in r²SCAN+rVV10, 0.18 (21%) in optB88-vdW and 0.27 (30%) in RPBE. These are too few for a pass.", "A lower arrangement may exist. A fragment that is no step's reactant has seldom had such a start.", "Of 161 random states and tops on covered faces, a search twice as long from another seed found one lower by over 0.1 eV for 29 (18%), by 1.12 eV at most, and only a higher one for 25. It found one for 1 of the 2 that had none.", "In 14 random cases with no spin in the narrower cells, VASP's r²SCAN+rVV10 gave the saddles' heights over their two ends within 0.008 eV of this program's on average (1.0% of their mean size), and 0.04 eV at worst."], "outcome": "The top is a saddle that was converged on DFT's forces, with a negative curvature along its mode. DFT relaxations from its two sides gave the structures before and after it. Those could stop at 0.05 eV/Å, so either may be a shelf and no true minimum.", "top_above_the_reactants_eV": {"covered": {"rev-vdW-DF2": 0.19, "r²SCAN+rVV10": 0.22, "optB88-vdW": 0.19, "RPBE": 0.14, "range": "0.08 eV, 43% of their mean size (0.03 eV without RPBE)"}, "clean": {"rev-vdW-DF2": 0.17, "r²SCAN+rVV10": 0.16, "optB88-vdW": 0.18, "RPBE": 0.47}}, "top_above_the_free_molecule_eV": {"covered": {"rev-vdW-DF2": -3.42, "r²SCAN+rVV10": -4.21, "optB88-vdW": -3.68, "RPBE": -1.99, "range": "2.22 eV, 67% of their mean size (0.79 eV without RPBE)", "signs": "agree"}, "clean": {"rev-vdW-DF2": -2.17, "r²SCAN+rVV10": -2.75, "optB88-vdW": -2.34, "RPBE": -0.74}}, "rise_of_the_top_from_the_clean_face_eV": {"rev-vdW-DF2": -1.25, "r²SCAN+rVV10": -1.45, "optB88-vdW": -1.34, "RPBE": -1.25, "range": "0.20 eV, 15% of their mean size (0.20 eV without RPBE)", "signs": "agree"}, "rates": {"about": "By transition-state theory, at kT/h over the highest in free energy of the top and the two sides, with no tunnelling, diffusion or count of equivalent paths. Where two fragments meet, a constant is per site, and is to be multiplied by both coverages. The adsorbate's atoms vibrate harmonically on a rigid slab, with imaginary modes and those under 50 cm⁻¹ raised to that, which understates the entropy of what is loosely bound. They leave out the layer's own vibrations and the entropy of its arrangements. The products apart have no energy here, so no rise to them is counted.", "°C": [200, 300, 400], "forward": {"rev-vdW-DF2_zero_point_change_to_the_top_eV": -0.02, "rev-vdW-DF2_prefactor_over_the_top_at_300_°C_per_s": "9.9e+12", "log10_rate_constant_per_s": {"rev-vdW-DF2": [11.1, 11.5, 11.7], "r²SCAN+rVV10": [10.9, 11.3, 11.5], "optB88-vdW": [11.2, 11.5, 11.8], "RPBE": [11.6, 11.9, 12.1], "range": [0.7, 0.6, 0.6], "range_without_RPBE": [0.3, 0.2, 0.3]}}, "from_the_gas": {"about": "Of an ideal gas that is trapped at every collision, and then either leaves or takes this step, on 15 sites a nm².", "collisions_per_site_and_s_at_10_Pa": [4600.0, 4200.0, 3900.0], "log10_chance_per_collision": {"rev-vdW-DF2": [0.0, 0.0, 0.0], "r²SCAN+rVV10": [0.0, 0.0, 0.0], "optB88-vdW": [0.0, 0.0, 0.0], "RPBE": [0.0, 0.0, 0.0], "range": [0.0, 0.0, 0.0], "range_without_RPBE": [0.0, 0.0, 0.0]}}}, "in_rev-vdW-DF2": {"apart": {"IrF6*": "Ir to 1 Zn; F to 2 Zn (×3)"}, "along_the_path": {"before": {"eV_against_the_top_on_the_structures_mesh": -0.19, "parting_Ir1–F3_Å": 2.21, "bonded": "Ir to 1 Zn; F to 2 Zn (×3)"}, "top": {"eV_against_the_top_on_the_structures_mesh": 0.0, "parting_Ir1–F3_Å": 2.9, "bonded": "Ir to 1 Zn; F to 2 Zn (×3)"}, "after": {"eV_against_the_top_on_the_structures_mesh": -0.15, "parting_Ir1–F3_Å": 3.62, "bonded": "Ir to 1 Zn; F to 3 Zn; F to 2 Zn (×2)"}}, "at_the_top": {"bonds_to_the_slab_Å": {"Ir1–Zn(l)": [2.51], "F3–Zn(l)": [2.03, 2.03], "F5–Zn(l)": [2.1, 2.21], "F7–Zn(l)": [2.1, 2.21]}, "own_bonds_Å": {"Ir1–F2": 1.89, "Ir1–F4": 1.89, "Ir1–F5": 2.17, "Ir1–F6": 1.9, "Ir1–F7": 2.17}, "bader_charge_e": -2.12, "bader_charges_e": {"Ir1": 1.54, "F2": -0.53, "F3": -0.72, "F4": -0.53, "F5": -0.69, "F6": -0.51, "F7": -0.69}, "work_function_eV": {"the_layer_alone": 4.69, "with_it": 6.07}, "wavenumbers_cm-1": "114i 33 38 82 88 96 127 148 156 218 241 246 278 280 299 320 323 331 567 597 622", "structure_Å": "Ir1 0.00 0.00 4.56; F2 -0.18 1.73 5.30; F3 -2.35 1.36 3.55; F4 -1.59 -0.69 5.31; F5 1.70 1.06 3.72; F6 1.53 -0.89 5.23; F7 -0.08 -2.00 3.72; Zn(l) -0.22 0.13 2.06; Zn(l) -3.00 0.01 2.18; Zn(l) -1.51 2.59 2.18; Zn(l) 1.21 2.57 2.18; Zn(l) 2.66 0.04 2.16; Zn(l) 1.29 -2.33 2.16; Zn(l) -1.63 -2.34 2.18"}}, "notes": ["IrF6* is bound differently on the clean face (F to 1 Ir (×3)), so the two faces' values are of unlike states."], "run_times": ["a search for a fragment's layers with the learned potential PET-MAD (118 atoms): 1,803 s on 16 vCPUs (AMD EPYC).", "anneals by molecular dynamics, and relaxations with a learned potential, and not DFT (112 atoms): 116 s on one shared H100.", "relaxations with a learned potential, and not DFT (112 atoms): 1 s on one shared H100.", "rev-vdW-DF2 relaxation of a slab in our DFT code, 2 runs (112 atoms): 71 to 82 s each on 16 vCPUs (AMD EPYC).", "rev-vdW-DF2 single point on a slab in our DFT code, with a search for lower electronic states, 4 runs (112 to 119 atoms): 49 to 655 s each on 16 vCPUs (AMD EPYC).", "a search for a fragment's poses with the learned potential PET-MAD (119 atoms): 2,150 s on 16 vCPUs (Intel Xeon).", "a search for a step's saddles with the learned potential PET-MAD (119 atoms): 1,519 s on 16 vCPUs (Intel Xeon).", "rev-vdW-DF2 search for a saddle and its ends in our DFT code, with the learned potential PET-MAD choosing the steps (119 atoms): 2,328 s on 16 vCPUs (Intel Xeon).", "r²SCAN+rVV10 single point on a slab in our DFT code, with a search for lower electronic states, 2 runs (112 to 119 atoms): 345 to 1,076 s each on 16 vCPUs (AMD EPYC, Intel Xeon).", "optB88-vdW single point on a slab in our DFT code, with a search for lower electronic states, 2 runs (112 to 119 atoms): 107 to 199 s each on 16 vCPUs (AMD EPYC, Intel Xeon).", "RPBE single point on a slab in our DFT code, with a search for lower electronic states, 2 runs (112 to 119 atoms): 77 to 177 s each on 16 vCPUs (AMD EPYC, Intel Xeon).", "rev-vdW-DF2 force constants of an adsorbate by finite differences in our DFT code, 2 runs (119 atoms): 772 to 899 s each on 16 vCPUs (Intel Xeon)."]}